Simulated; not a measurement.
{"formula": "HfTe2", "space_group": "P-3m1", "property": "Seebeck coefficient against doping and temperature", "of": {"carriers": "electrons"}, "method": {"name": "Boltzmann equation at a constant relaxation time, on r²SCAN's bands with spin–orbit coupling and without rVV10", "program": "The DFT code and BoltzTraP2 26.3.1", "known_error": "In our tests on six undoped semimetals at 300 K, it had the wrong sign in four, and missed the measured coefficients by 9 to 177 μV/K. Our only test on a doped crystal whose bands overlap by over 0.1 eV in r²SCAN was Cu₃SbSe₄, which is really a semiconductor, and there it missed measured coefficients by up to 340 μV/K."}, "notes": ["BoltzTraP2 interpolated the bands from 792 k-points that symmetry leaves distinct, and misses further points near the edges by about 1 meV.", "Each mass is that of one parabolic band with as many electrons and the same conductivity or Seebeck coefficient. Those are of the electrons alone, and count the undoped crystal's own among them.", "The values without an axis are for grains of all orientations side by side.", "While one sign of carrier conducts, the coefficient depends on how the relaxation time changes with energy, and not on its length. The second set of values has scattering in proportion to the density of states, which in doped crystals missed measurements by more, nearly always falling short, and sometimes had the wrong sign. Among undoped semimetals it had the measured sign in CoSi, NbP, NbAs and TaAs, but on r²SCAN's bands not in Fe₂VAl.", "Doping only moves the Fermi level in the static crystal's bands, which is crude at 10²¹ per cm³. Phonon drag and polarons are left out, and whether the crystal can be so doped or so heated isn't calculated."], "caution": "Some of these results are doubtful; see the notes after them.", "structure": {"cell": {"a": 3.977, "c": 6.757}, "sites": [["Hf", "1a", 0, 0, 0], ["Te", "2d", "1/3", "2/3", 0.258]], "relaxed_in": "r²SCAN+rVV10", "starting_structure": "a calculated one from the Materials Project"}, "values": {"net_doping_per_cm3": [1e+18, 1e+19, 1e+20, 1e+21], "seebeck_coefficient_microvolt_per_K": {"300 K": [-23, -23, -25, -33], "600 K": [-38, -38, -43, -54], "900 K": [-43, -44, -49, -67]}, "seebeck_coefficient_with_scattering_by_density_of_states_microvolt_per_K": {"300 K": [15, 15, 13, -12], "600 K": [34, 34, 30, -10], "900 K": [37, 37, 35, 0]}, "seebeck_coefficient_by_axis_microvolt_per_K": {"a": {"300 K": [-26, -26, -28, -35], "600 K": [-44, -44, -48, -58], "900 K": [-51, -52, -57, -72]}, "c": {"300 K": [0, 0, 0, 4], "600 K": [13, 13, 11, 4], "900 K": [30, 30, 27, 9]}}, "conductivity_over_relaxation_time_1e18_per_ohm_m_s": {"300 K": [54, 55, 57, 91], "600 K": [58, 58, 60, 91], "900 K": [63, 63, 65, 92]}, "conductivity_over_relaxation_time_by_axis_1e18_per_ohm_m_s": {"a": {"300 K": [73, 74, 78, 130], "600 K": [78, 78, 82, 130], "900 K": [85, 85, 88, 130]}, "c": {"300 K": [17, 17, 17, 17], "600 K": [18, 18, 17, 17], "900 K": [19, 19, 19, 17]}}, "undoped_seebeck_coefficient_microvolt_per_K": {"300 K": -23, "600 K": -38, "900 K": -43}, "undoped_seebeck_coefficient_with_scattering_by_density_of_states_microvolt_per_K": {"300 K": 16, "600 K": 34, "900 K": 37}, "undoped_seebeck_coefficient_by_axis_microvolt_per_K": {"a": {"300 K": -26, "600 K": -44, "900 K": -51}, "c": {"300 K": 0, "600 K": 13, "900 K": 30}}, "undoped_conductivity_over_relaxation_time_1e18_per_ohm_m_s": {"300 K": 54, "600 K": 58, "900 K": 63}, "undoped_conductivity_over_relaxation_time_by_axis_1e18_per_ohm_m_s": {"a": {"300 K": 73, "600 K": 78, "900 K": 85}, "c": {"300 K": 17, "600 K": 18, "900 K": 19}}, "undoped_carriers_of_each_sign_per_cm3": {"300 K": 3.2e+20, "600 K": 3.7e+20, "900 K": 4.3e+20}, "fermi_level_above_the_conduction_band_bottom_eV": {"300 K": [0.12, 0.12, 0.14, 0.24], "600 K": [0.11, 0.11, 0.12, 0.24], "900 K": [0.09, 0.09, 0.1, 0.22]}, "conductivity_mass_in_electron_masses": {"300 K": [0.4, 0.4, 0.41, 0.45], "600 K": [0.42, 0.42, 0.43, 0.47], "900 K": [0.45, 0.45, 0.46, 0.49]}, "seebeck_mass_in_electron_masses": {"300 K": [1.5, 1.5, 1.5, 1.9], "600 K": [1.6, 1.6, 1.6, 1.8], "900 K": [1.6, 1.6, 1.6, 1.7]}, "highest_power_factor_over_relaxation_time_1e10_W_per_m_K2_s": {"300 K": 9.7, "600 K": 26, "900 K": 41}, "doping_at_that_power_factor_per_cm3": {"300 K": 1e+21, "600 K": 1e+21, "900 K": 1e+21}, "seebeck_coefficient_at_that_power_factor_microvolt_per_K": {"300 K": -33, "600 K": -54, "900 K": -67}, "overlap_of_these_bands_eV": 0.56}, "ground_state": {"method": "r²SCAN+rVV10", "program": "dft", "energy_above_hull_meV_per_atom": 0, "magnetic_order": "none"}, "notes_on_the_results": {"notes": ["The undoped crystal's own electrons and holes change the coefficient by 10 μV/K or more up to 10²¹ per cm³ at 300 K, up to 10²¹ at 600 K and up to 10²¹ at 900 K, and the second set's often at heavier doping and lower temperature too. Those values hang on the overlap, and on giving electrons and holes the same relaxation time. r²SCAN can close a real gap. HSE06 gives these bands no gap.", "The bands have an overlap of 0.56 eV, against an overlap of 0.22 eV without spin–orbit coupling. A narrow gap or an overlap can change much with the method, and these results with it.", "Within 0.3 eV of their bottom, the conduction bands have minima at L (3 valleys). Valleys with a barrier of under 15 meV between them count as one.", "If the real crystal has a gap, even HSE06 may leave it too narrow or closed, since the structure was relaxed without one, which can move the bonds that set it.", "The undoped values hang on the overlap, and the coefficient above all on the assumption that electrons and holes have the same relaxation time. At 300, 600 and 900 K the two sets disagree even in its sign, so the bands alone don't settle it.", "The highest power factor is sought among the dopings of 10¹⁷ to 10²¹ per cm³ that give the coefficient the carriers' own sign, and leave the Fermi level within 0.5 eV of the overlap. At 300, 600 and 900 K it is still rising at one of those limits. At 300, 600 and 900 K its coefficient is under 100 μV/K in size, so the carriers' own conduction of heat would leave a poor thermoelectric.", "The remaining notes are on the crystal's structure and ground state.", "Spin–orbit coupling takes the ground state's density of states at the Fermi level from 0.12 to 0.21 per eV per atom."]}, "run_times": {"this_property": ["r²SCAN single point, 2 runs (3 atoms): 2 s (144 k-points) and 14 s (2,890 k-points) on 4 vCPUs (AMD EPYC).", "r²SCAN single point with band energies, 2 runs (3 atoms, 576 k-points): 9 s (bands at 21 k-points) and 11 s (bands at 320 k-points) on 4 vCPUs.", "r²SCAN single point with band energies (3 atoms, 576 k-points, bands at 943 k-points): 11 s on 16 vCPUs (AMD EPYC).", "r²SCAN+SOC single point with band energies, 4 runs (3 atoms, 648 k-points): from 21 s (bands at 54 k-points) to 43 s (bands at 248 k-points) on 16 vCPUs, summing to 2.2 min.", "BoltzTraP2, band interpolation and Boltzmann transport (3 atoms, 6 bands, 792 irreducible k-points): 38 s on 4 vCPUs (Intel Xeon).", "BoltzTraP2, band interpolation and search for valleys (3 atoms, 6 bands, 792 irreducible k-points): 34 s on 4 vCPUs (Intel Xeon).", "Together these used 45 vCPU-minutes."]}}